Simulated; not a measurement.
{"property": "core-level binding energies and their shifts (XPS)", "surface": "Ge(100)-(2×1), with one OH and one H on each dimer, and every OH on the same side of the row", "species": "What this step leaves on the surface.", "step": "First ligand exchange, on Ge(100)-(2×1), with one OH and one H on each dimer, and every OH on the same side of the row: Zr(NMe₂)₄ binds at O–H and loses NMe₂ as HNMe₂", "equation": "O–H* + Zr(NMe₂)₄ → O–Zr(NMe₂)₃* + HNMe₂", "notation": "A star marks what is bound to the surface. NMe₂ is dimethylamido.", "molecules": ["Zr(NMe₂)₄, tetrakis(dimethylamido)zirconium (TDMAZ)", "HNMe₂, dimethylamine"], "structure_from": "r²SCAN+rVV10 in our DFT code relaxed it, after a search with a learned potential. In that functional the step's energy is -1.50 eV, where a negative one is downhill. That doesn't show that the step occurs, and the product may have lower forms.", "series": ["Core levels after a step on several surfaces: Zr(NMe₂)₄ binds at X–H and loses NMe₂ as HNMe₂, changing the surface", "Core levels after a step on Ge(100)-(2×1), with one OH and one H on each dimer, and every OH on the same side of the row: M(NMe₂)₄ binds at O–H and loses NMe₂ as HNMe₂, changing the central atom M", "Core levels after a step on Ge(100)-(2×1), with one OH and one H on each dimer, and every OH on the same side of the row: ZrL₄ binds at O–H and loses L as HL, changing the ligand L", "Core levels after a step on Ge(100)-(2×1), with one OH and one H on each dimer, and every OH on the same side of the row: a precursor of Zr binds at O–H and loses NMe₂ as HNMe₂, changing the rest of the precursor"], "slab": "The slab was cut from the bulk crystal, with 7 atomic layers and an H-capped back. The lowest 2 layers and their H are held. The best arrangements from annealing with the learned potential PET-MAD-S were at most 0.01 eV lower in DFT. Here its cell has 56 Ge, 4 O, 41 H, Zr, 6 C and 3 N in all, on 1.28 nm², which makes 0.78 of the added species per nm².", "definition": "A binding energy is the energy that takes one electron out of that atom's core shell, with the other electrons relaxed and the nuclei held, as in the main line of an X-ray photoelectron spectrum (XPS). It counts from the clean face's vacuum level, with the substrate's own lines held where they are on the clean face, as spectra are aligned in practice. A measured spectrum counts from the sample's Fermi level, and so lies several eV lower, so it's the distances between the lines here, the substrate's included, that compare with one. A shift is this line less the other, so that a positive one is a higher binding energy. Its initial-state part is the change in the depth of the shell's Kohn–Sham level without a hole, and its final-state part is the rest, which is negative where the hole is better screened. Satellites, multiplets and vibrations are left out.", "method": "Plane-wave PAW DFT in VASP 6.6.1, in r²SCAN, HSE06 and PBEsol, all on that one structure, with a cutoff of 450 eV, real-space projectors, Gaussian smearing of 0.05 eV, a shifted 2×2 mesh, and the Coulomb kernel cut off across the vacuum. The PAW files are Ge_d, O, H, Zr_sv, C and N_GW. Each energy is the difference of two self-consistent total energies, with and without the hole (ΔSCF). The hole is spherical and has no spin, and the rest of the core is frozen. The runs have no spin. The electron leaves the slab. Our own classical correction turns the thin slab, with a hole in every cell, into a thick solid with one hole. It treats the hole as a charge in a layered dielectric (after Komsa and Pasquarello, Phys. Rev. Lett. 110, 095505, 2013), whose permittivity is the slab's own answer to a field in r²SCAN. With a hole the bands' fillings are held, with few or no empty bands, so VASP's warnings of too few bands and of their order are expected. The energy is minimised until a step gains under 3 meV, or for at most 16 steps (twice, if those still gain over 30), in PBEsol from the ground state's orbitals, and then in each other functional from the last one's. That aims at the state which grows out of the ground state, though where the hole pulls an empty level down, electrons can drift into it. Ge's 3d shell is in the valence, so a hole in its 3p shell stands in for one in 3d. HSE06 took one point of that mesh, plus r²SCAN's change from there to the whole mesh. Charges are Bader's, from critic2, and count the hole's own. They're only a rough guide to a shift, since a hole makes its atom's basin swell, and the border between two atoms of one element moves easily. So a species' gain of Bader electrons overstates what the hole draws from the slab, most of all where its atom is bonded to the surface. A bond here is a distance within about 0.4 Å of the sum of two covalent radii.", "scale": "The calculation gives only differences, so each functional is made to match one measured line of each element, which no shift depends on: Zr 3d5/2 at 178.8 eV from the Fermi level in zirconium (as given by the X-Ray Data Booklet), with HSE06 made to match r²SCAN on ZrCl4 gas instead; N 1s at 405.52 eV in NH3 gas (as given by Jana and Herbert, 2023); C 1s at 290.84 eV in CH4 gas (as given by Wang and Chong, 2025); O 1s at 539.9 eV in H2O gas (as given by Ozaki et al., 2016); Ge 3d5/2 at 36.85 eV in GeH4 gas (our estimate from the unresolved doublet's 36.9 eV in Perry and Jolly, 1973, on a later calibration). ", "known_errors": "Our lab check was on bare and ended faces of Si, Ge, diamond and SiC, small organic molecules on Si and Ge, and bare III–V faces. r²SCAN missed 31 measured shifts between two lines of one element in one sample by 0.12 eV on average, or 25% of their mean size (HSE06 by 0.12 eV and PBEsol by 0.14 eV), and by 0.6 at most, and had the right sign in 24 of the 25 of 0.2 eV or more. It missed 6 distances between lines of unlike elements by 0.17 eV on average, or 0.06% (HSE06 by 0.16 eV and PBEsol by 0.24 eV), and by 0.3 at most. In a change of those from one species or surface to another it missed by 0.23 eV, or 25% of the changes' mean size. That met our own marks. It had no case like this one, with such a species on this sort of substrate, so these values' errors may be larger. A transition metal's own line in a compound is less sure: r²SCAN missed 6 measured shifts of Ti, Cr, Fe and Co between gases by 0.45 eV on average, or 18% (HSE06 by 0.30 eV). The scale of Zr is set in a metallic crystal, and carries over to other materials less well. On such scales r²SCAN's binding energies of gases were off from measurements by -0.1 to +0.1 eV for Sn, -1.2 to -0.3 eV for Ti, -1.1 to -0.3 eV for Cr, +0.3 to +0.4 eV for Fe and +0.2 to +0.9 eV for Co (at most 0.3%), and no other element was tested. A distance between such a line and another element's has that error too, and shifts between like compounds should be surer. On the molecules by which we chose the PAW files, r²SCAN's shifts differed on average from those of all-electron PySCF, whose whole core relaxes, by 0.05 eV for Zr (2%; 4 molecules; 0.05 eV in the final-state part alone), 0.04 eV for N (1%; 8 molecules; 0.02 eV in the final-state part alone), 0.05 eV for C (1%; 10 molecules; 0.03 eV in the final-state part alone), 0.03 eV for O (2%; 8 molecules; 0.05 eV in the final-state part alone) and 0.04 eV for Ge (1%; 5 molecules; 0.10 eV in the final-state part alone). In tests on a few insulators and semiconductors, a line moved by 0.03 eV on average and 0.16 at most with the holes twice as far apart, at the same coverage (21 holes, in PBEsol); by 0.03 eV on average and 0.10 at most with a thicker slab (9 holes, in PBEsol); by 0.01 eV on average and 0.08 at most with a finer k-mesh (15 holes, in PBEsol); by 0.03 eV on average and 0.13 at most with a cutoff of 600 eV and exact projectors (9 holes, in r²SCAN). No shift of a surface species from a free molecule was checked against measurements, and such a one also has the error of the face's vacuum level. The lines are for this coverage, and include the field of the species in the other cells. In three PBEsol tests outside metals, a quarter of the coverage moved a line by 0.14 to 0.37 eV, or 14 to 27% of the species' change to the vacuum level. A line also depends on its structure: bonds 0.02 Å shorter moved one molecule's Hf 4f by 0.22 eV.", "substrate": {"about": "Its own lines are of a hole on one atom near the clean slab's middle, which is only 6 Å under its outermost atoms, moved by their initial-state shifts to the mean of that element's atoms there.", "binding_energy_eV": {"Ge 3d5/2": {"r²SCAN": 33.84, "HSE06": 33.95, "PBEsol": 33.87}}, "standard_deviation_of_those_atoms'_levels_in_r²SCAN_eV": {"Ge": 0.11}, "electronic_permittivity_in_the_slab's_middle_in_r²SCAN": 15.8, "change_of_the_vacuum_level_from_the_clean_face's_in_r²SCAN_eV": -0.48}, "lines": [{"line": "Zr 3d5/2", "atom": "Zr1", "which_is": "Zr in C6H18N3Zr, bonded to 3 N, and to O of the surface", "atoms_like_it_with_itself": 1, "bond_lengths_ang": {"N": [2.04, 2.04, 2.1], "surface O": [1.96]}, "height_over_the_clean_face's_outermost_heavy_atom_ang": 1.8, "binding_energy_eV": {"r²SCAN": 185.08, "HSE06": 185.08, "PBEsol": 184.77}, "shifts": [{"from": "free Zr(NMe2)4's Zr bonded to 4 N", "eV": {"r²SCAN": -0.14, "HSE06": -0.14, "PBEsol": -0.16}, "initial-state_part_in_r²SCAN_eV": 0.89, "final-state_part_in_r²SCAN_eV": -1.03}], "in_r²SCAN": {"bader_charge_without_and_with_the_hole_e": [2.4, 2.32], "species'_gain_of_bader_electrons_with_the_hole": 0.3, "correction_for_the_hole's_images_already_included_eV": 3.12}}, {"line": "N 1s", "atom": "N2", "which_is": "N in C6H18N3Zr, bonded to 2 C and Zr", "atoms_like_it_with_itself": 3, "bond_lengths_ang": {"C": [1.45, 1.45], "Zr": [2.04]}, "height_over_the_clean_face's_outermost_heavy_atom_ang": 3.2, "binding_energy_eV": {"r²SCAN": 402.56, "HSE06": 402.61, "PBEsol": 402.71}, "shifts": [{"from": "free Zr(NMe2)4's N bonded to 2 C and Zr", "eV": {"r²SCAN": -0.28, "HSE06": -0.26, "PBEsol": -0.3}, "initial-state_part_in_r²SCAN_eV": 0.67, "final-state_part_in_r²SCAN_eV": -0.95}], "in_r²SCAN": {"bader_charge_without_and_with_the_hole_e": [-1.31, -1.21], "species'_gain_of_bader_electrons_with_the_hole": 0.15, "range_of_the_like_atoms'_initial-state_shifts_from_this_one_eV": [-0.05, 0.04], "correction_for_the_hole's_images_already_included_eV": 3.29}}, {"line": "C 1s", "atom": "C3", "which_is": "C in C6H18N3Zr, bonded to 3 H and N", "atoms_like_it_with_itself": 6, "bond_lengths_ang": {"H": [1.09, 1.1, 1.1], "N": [1.45]}, "height_over_the_clean_face's_outermost_heavy_atom_ang": 3.1, "binding_energy_eV": {"r²SCAN": 290.36, "HSE06": 290.38, "PBEsol": 290.32}, "shifts": [{"from": "free Zr(NMe2)4's C bonded to 3 H and N (the mean of 8 such atoms, at 290.89 eV in r²SCAN, which lie from 290.81 to 290.98)", "eV": {"r²SCAN": -0.53, "HSE06": -0.54, "PBEsol": -0.55}, "initial-state_part_in_r²SCAN_eV": 0.45, "final-state_part_in_r²SCAN_eV": -0.98}], "in_r²SCAN": {"bader_charge_without_and_with_the_hole_e": [0.35, -0.76], "species'_gain_of_bader_electrons_with_the_hole": 0.12, "range_of_the_like_atoms'_initial-state_shifts_from_this_one_eV": [-0.17, 0.23], "correction_for_the_hole's_images_already_included_eV": 3.29}}, {"line": "O 1s", "atom": "O4", "which_is": "surface O bonded to Ge, and to Zr of the species", "atoms_like_it_with_itself": 1, "bond_lengths_ang": {"Ge": [1.77], "species Zr": [1.96]}, "height_over_the_clean_face's_outermost_heavy_atom_ang": 0.0, "binding_energy_eV": {"r²SCAN": 534.77, "HSE06": 534.74, "PBEsol": 534.84}, "in_r²SCAN": {"bader_charge_without_and_with_the_hole_e": [-1.28, -0.78], "correction_for_the_hole's_images_already_included_eV": 2.82}}], "agreement_of_the_functionals": {"shifts_whose_sign_they_agree_on": 3, "shifts_whose_sign_they_disagree_on": 0, "their_mean_span": "0.03 eV, or 9% of the shifts' mean size"}, "clean_face's_top_atoms'_binding_energies_in_r²SCAN_eV": ["O bonded to H and Ge, 0.0 Å deep: 536.06"], "structure": {"about": "In Å, with z along the outward normal. The atoms with lines are numbered, and the rest of the species and the slab's nearest atoms follow.", "cell_ang": [[11.313, 0.0, 0.0], [0.0, 11.313, 0.0], [0.0, 0.0, 27.0]], "atoms": ["Zr1 0.00 0.00 0.00", "N2 -0.61 -1.38 1.37", "C3 2.45 1.56 1.30", "O4 -0.14 -0.74 -1.81", "C -0.66 2.83 -0.54", "N -0.99 1.75 0.37", "C -1.97 2.14 1.36", "H -1.55 3.21 -1.06", "H -0.20 3.67 -0.01", "H 0.06 2.51 -1.30", "H -1.60 2.97 1.97", "H -2.19 1.30 2.03", "H -2.91 2.47 0.90", "C 2.98 -0.53 0.24", "N 2.00 0.54 0.36", "H 2.63 -1.30 -0.46", "H 3.17 -1.02 1.20", "H 3.94 -0.16 -0.14", "H 1.71 2.36 1.37", "H 2.61 1.14 2.31", "H 3.40 2.01 0.98", "C -0.25 -1.12 2.75", "C -1.27 -2.65 1.19", "H 0.26 -0.15 2.84", "H -1.13 -1.08 3.40", "H 0.43 -1.88 3.15", "H -0.64 -3.49 1.51", "H -2.20 -2.70 1.78", "H -1.54 -2.80 0.14", "Ge 0.24 -1.21 -3.47", "H 2.43 1.56 -1.14", "H 7.96 2.24 -2.00", "H 5.27 -0.56 -2.02", "H -0.43 -6.12 -1.99", "O -3.09 -3.58 -1.79", "H 2.36 -3.37 -2.00", "O 2.77 2.24 -1.78", "H -3.79 -4.17 -1.46", "Ge 7.64 2.65 -3.45", "Ge -0.82 -5.81 -3.44", "Ge 4.85 -0.18 -3.45", "Ge 1.19 0.67 -4.70", "Ge 2.00 -3.00 -3.45", "Ge -1.67 -2.16 -4.68"]}, "run_times": ["the ground state of a slab in VASP, in PBEsol and then r²SCAN, with its answer to a field (111 atoms): 1,102 s on 16 vCPUs (Intel Xeon).", "the ground state of a slab in VASP, in PBEsol and then r²SCAN and then HSE06 (111 atoms): 2,555 s on 16 vCPUs (Intel Xeon).", "a core hole of a slab in VASP, in PBEsol and then r²SCAN, 4 runs (111 atoms): 506 to 1,067 s each on 16 vCPUs (AMD EPYC, Intel Xeon).", "a core hole of a slab in VASP, in PBEsol and then r²SCAN and then HSE06, 4 runs (111 atoms): 1,436 to 2,218 s each on 16 vCPUs (AMD EPYC, Intel Xeon)."]}